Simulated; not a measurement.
{"formula": "LaYSeS", "space_group": "R3m", "property": "relaxed structure and formation energy", "method": {"name": "r²SCAN", "program": "dft", "known_error": "On compounds other than oxides and halides in our tests, it missed measured formation enthalpies by 0.06 eV per atom and volumes by 1.6% on average. Its competing phases and elements may have used one too. Put on one zero, their energies agreed within 0.13 meV per atom in nine of ten, but about one magnetic run in fifty ended in another state."}, "notes": ["A learned potential took the relaxation's first steps, and DFT finished it. No distortion of lower symmetry was looked for, except any that an order of spins or orbitals brings, so the crystal may be unstable against one.", "The hull is built from a list of measured and predicted phases of these elements, in the same method. Most of those were relaxed by a learned potential and then loosely by DFT, which in a few left the potential's cell as it was.", "In our tests the cohesive energies of 22 transition metals missed by 0.4 eV per atom on average, and a compound carries its elements' errors in proportion.", "The states at the Fermi level are averaged over about 0.1 eV.", "Our list of phases has no other structure of this formula, so none was compared."], "structure": {"cell": {"a": 4.079, "c": 20.566}, "sites": [["La", "3a", 0, 0, 0], ["Y", "3a", 0, 0, 0.4848], ["Se", "3a", 0, 0, 0.2362], ["S", "3a", 0, 0, 0.75]], "relaxed_in": "r²SCAN", "before_relaxation": {"source": "a calculated one from the Alexandria database", "space_group": "R3m", "cell": {"a": 4.092, "c": 20.469}, "sites": [["La", "3a", 0, 0, 0], ["Y", "3a", 0, 0, 0.4858], ["Se", "3a", 0, 0, 0.2374], ["S", "3a", 0, 0, 0.7497]]}}, "values": {"formation_energy_eV_per_atom": -2.254, "energy_above_hull_meV_per_atom": 6, "cohesive_energy_eV_per_atom": 5.64, "band_gap_eV": 0.0, "states_at_fermi_level_per_eV_per_atom": 0.4, "unenhanced_sommerfeld_coefficient_mJ_per_K2_per_mol_of_atoms": 0.94, "density_g_per_cm3": 5.7, "volume_Å3_per_atom": 24.69, "magnetic_order": "none", "dimensions_of_bonding": 3, "is_polar": true, "nearest_neighbours_Å": {"Y–S": 2.74, "La–S": 2.91, "Y–Se": 2.93}, "neighbours": {"La": "3 S at 2.91 Å and 3 Se at 3.09 Å [LaS₃Se₃ octahedron, angles 83 to 94°]", "Y": "3 S at 2.74 Å and 3 Se at 2.93 Å [YS₃Se₃ octahedron, angles 88 to 96°]", "Se": "3 Y at 2.93 Å and 3 La at 3.09 Å", "S": "3 Y at 2.74 Å and 3 La at 2.91 Å"}, "shortest_distances_of_other_pairs_Å": {"La–Y": 3.9}, "lowest_mixture_of_other_formulas": [{"formula": "LaSe", "space_group": "Fm-3m", "share_of_atoms": 0.5, "formation_energy_eV_per_atom": -2.256, "structure_is_from": "the Materials Project"}, {"formula": "YS", "space_group": "Fm-3m", "share_of_atoms": 0.5, "formation_energy_eV_per_atom": -2.264, "structure_is_from": "the Materials Project"}], "energy_above_that_mixture_meV_per_atom": 6}, "notes_on_the_results": {"notes": ["Through its 3 Se and 3 S, La shares edges with 6 La and 6 Y, and corners with 6 Y. Through its 3 Se and 3 S, Y shares edges with 6 La and 6 Y, and corners with 6 La.", "The formation energy is relative to double hcp La, hcp Y (ferromagnetic in r²SCAN, unlike the real metal; the moments lower that metal by about 40 meV per Y atom), trigonal Se and orthorhombic S₈.", "No lower state came from starting with parallel or opposed spins."]}, "run_times": {"relaxation_and_ground_state": ["The learned potential PET-MAD, first guess at the structure, which DFT may not use (4 atoms): 18 s on 4 vCPUs (AMD EPYC).", "r²SCAN single point, 6 runs: from 7 s (4 atoms, 392 k-points, light settings) to 21 s (8 atoms, 196 k-points, spin-polarised, light settings) on 4 vCPUs (AMD EPYC), summing to 74 s.", "r²SCAN single point, 2 runs (8 atoms, 196 k-points, spin-polarised, light settings): 15 to 16 s each on 16 vCPUs (AMD EPYC).", "r²SCAN relaxation (4 atoms, 400 k-points, 5 steps): 17 s on 4 vCPUs (AMD EPYC).", "r²SCAN relaxation (4 atoms, 2,048 k-points, 5 steps): 18 s on 16 vCPUs (AMD EPYC).", "r²SCAN single point with band energies (4 atoms, 500 k-points, bands at 213 k-points): 15 s on 4 vCPUs (AMD EPYC).", "Together these used 21 vCPU-minutes."]}}